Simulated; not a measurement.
{"step": "Al(CH3CH(CH3)O)(N(CH3)2)2* → Al(N(CH3)2)2* + CH3CH(CH3)O*", "face": "γ-TiAl(110)", "about": "Part of a network of reactions for the thermal atomic layer deposition of TiAl on itself. The slab was cut from the crystal at rev-vdW-DF2's lattice (a = 2.808, c = 4.064 Å), and is 8.4 Å thick, with its lowest 57% of atoms held and Al outermost. Its indices are those of the usual four-atom cell, whose a is √2 times that one. In rev-vdW-DF2 it had the lowest surface energy, by only 1 to 3%, of 8 endings of 5 low-index faces that aren't polar, each in its smallest cell, at chemical potentials midway between those of the film's equilibria with its two neighbouring solids. In rev-vdW-DF2's tests of this slab with Cl, CO and an adatom, a finer k-mesh than the energies' moved an energy of adsorption by up to 0.02 eV (1.3%), a wider cell (where the site was the same) by 0.02 eV (1.4%), and more held layers by 0.09 eV (6.0%), where the percentages are of those energies' mean size. The film is taken to be this form of the crystal, though it may grow in another, or be amorphous. The clean slab has no moment in rev-vdW-DF2, but r²SCAN+rVV10 has a magnetic state that is 5 meV an atom lower, which isn't used.", "method": "Plane-wave PAW DFT in our DFT code. rev-vdW-DF2 made the structures and vibrations, from starts that learned potentials proposed, and r²SCAN+rVV10, optB88-vdW and RPBE are single points on those structures. optB88-vdW is close kin to rev-vdW-DF2, so their agreement shows little, and RPBE has no dispersion, so it binds large fragments too weakly. A star marks what is adsorbed. Each fragment is alone in its cell on a clean face, where a film that grows is crowded and rough. Energies are electronic, with no zero-point energy unless they say so. The slab is Al64Ti48, with its lowest 64 atoms held, in a cell of 1.83 nm² by 27.5 Å, with a dipole correction. Its k-mesh is 2×2 shifted for structures and 2×2 shifted for energies, which are extrapolated from a Gaussian smearing of 0.2 eV. Each energy had a search for lower electronic states. rev-vdW-DF2's also tested for a magnet, and the other methods have spin only where it found one. Wavenumbers are with the slab held still, so by the reduced mass the stretch of a bond to one of its atoms is too low, by up to about half where that atom is much the lighter. Reactants and products are each at their lowest found, and apart, from runs that aren't among those timed here. Free molecules and solids were relaxed in rev-vdW-DF2 too, in cells and meshes of their own, and each method has one cutoff for them and the slab. Atoms count as bonded within 1.22 times the sum of their covalent radii plus 0.1 Å, and hollows of different stacking aren't told apart.", "search": "The learned potential PET-MAD began 18 scans and 40 guesses with the bonds half made, and refined the lowest, which it also tried at 24 other places. Another learned potential climbed from 32 copies of the lowest tops. DFT tried 3 of the lowest paths, and a lower one may exist. Moves between sites and conformers are taken to be faster than the step. One calculator jumped between all these structures, which is the likely cause of any warning on its trajectory's energy.", "known_errors": ["Against 15 barriers of small molecules on Ru, Rh, Ir and NiAl, derived from measurements (three are those of functionals that match molecular beams, one of them RPBE), the mean absolute error was 0.41 eV (46% of the mean size) in rev-vdW-DF2, 0.50 (55%) in r²SCAN+rVV10, 0.35 (39%) in optB88-vdW and 0.16 (18%) in RPBE. On average rev-vdW-DF2 put the 7 from the gas 0.56 eV (77%) too low, the 5 splittings on the surface 0.29 eV (31%) too low and the 3 recombinations 0.28 eV (22%) too high. In rev-vdW-DF2, 29 differences between them of over 0.2 eV (0.87 on average) were 58% off, and 86% had the right sign. So rev-vdW-DF2 missed our pass mark (0.2 eV and 25%, with differences under 50% off and 85% right in sign). RPBE met it. Trends between faces are barely tested. No measured case had a halogen, a precursor or a large ligand, or was on Mo or a silicide.", "In all 26 whole reactions that were checked against tabulated enthalpies (of metal halides, carbonyls and RuO₄), all four methods put the way from the gaseous precursor to the film too far uphill, by a mean 1.6 to 1.9 eV a molecule (47% to 57% of the mean size). Their spread doesn't show this error, and how it's shared among the steps is unknown.", "A random 162 steps were searched again on PET-MAD alone, about three times as hard and from another seed. In rev-vdW-DF2 its top was over 0.1 eV lower (about 14% of a typical barrier) in 24, and that much higher in 11. Only 10 of the lower ones were converged saddles that lead to the products, and those were at most 0.5 eV lower.", "As a test of the program alone, VASP made r²SCAN+rVV10 single points on the same structures for 1099 steps of smaller fragments without spin. Its barriers differed from our DFT code's by a mean 0.004 eV (0.6% of their mean size), and by at most 0.03."], "outcome": "The top is a saddle that was converged on DFT's forces, with a negative curvature along its mode. DFT relaxations from its two sides gave the structures before and after it. Those could stop at 0.05 eV/Å, so either may be a shelf and no true minimum.", "top_above_the_reactants_eV": {"rev-vdW-DF2": 0.74, "r²SCAN+rVV10": 0.87, "optB88-vdW": 0.75, "RPBE": 0.64, "range": "0.23 eV, 31% of their mean size (0.13 eV without RPBE)"}, "top_above_the_free_molecule_eV": {"rev-vdW-DF2": -2.38, "r²SCAN+rVV10": -2.49, "optB88-vdW": -2.43, "RPBE": -0.64, "range": "1.85 eV, 93% of their mean size (0.11 eV without RPBE)", "signs": "agree"}, "reaction_energy_eV": {"rev-vdW-DF2": 0.05, "r²SCAN+rVV10": 0.12, "optB88-vdW": 0.09, "RPBE": -0.18, "range": "0.30 eV, 273% of their mean size (0.07 eV without RPBE)", "signs": "differ, but only by RPBE's"}, "rates": {"about": "By transition-state theory, at kT/h over the highest in free energy of the top and the two sides, with no tunnelling, diffusion or count of equivalent paths. Where two fragments meet, a constant is per site, and is to be multiplied by both coverages. The adsorbate's atoms vibrate harmonically on a rigid slab, with imaginary modes and those under 50 cm⁻¹ raised to that, which understates the entropy of what is loosely bound.", "°C": [200, 300, 400], "forward": {"rev-vdW-DF2_zero_point_change_to_the_top_eV": -0.05, "rev-vdW-DF2_prefactor_over_the_top_at_300_°C_per_s": "2.6e+13", "log10_rate_constant_per_s": {"rev-vdW-DF2": [6.0, 7.4, 8.3], "r²SCAN+rVV10": [4.6, 6.2, 7.3], "optB88-vdW": [5.9, 7.3, 8.2], "RPBE": [7.1, 8.2, 9.1], "range": [2.5, 2.0, 1.8], "range_without_RPBE": [1.4, 1.2, 1.0]}}, "backward": {"rev-vdW-DF2_zero_point_change_to_the_top_eV": 0.0, "rev-vdW-DF2_prefactor_over_the_top_at_300_°C_per_s": "1.6e+12", "log10_rate_constant_per_s": {"rev-vdW-DF2": [4.9, 6.2, 7.1], "r²SCAN+rVV10": [4.2, 5.6, 6.6], "optB88-vdW": [5.3, 6.5, 7.4], "RPBE": [3.5, 5.0, 6.1], "range": [1.8, 1.5, 1.3], "range_without_RPBE": [1.1, 0.9, 0.8]}}, "from_the_gas": {"about": "Of an ideal gas that is trapped at every collision, and then either leaves or takes this step, on 15 sites a nm².", "collisions_per_site_and_s_at_10_Pa": [6100.0, 5600.0, 5100.0], "log10_chance_per_collision": {"rev-vdW-DF2": [0.0, 0.0, 0.0], "r²SCAN+rVV10": [0.0, 0.0, 0.0], "optB88-vdW": [0.0, 0.0, 0.0], "RPBE": [-1.9, -2.9, -3.6], "range": [1.9, 2.9, 3.6], "range_without_RPBE": [0.0, 0.0, 0.0]}}}, "in_rev-vdW-DF2": {"apart": {"Al(CH3CH(CH3)O)(N(CH3)2)2*": "Al to 3 Al and 1 Ti; O to 1 Al; N to 1 Al (×2)", "Al(N(CH3)2)2*": "Al to 4 Al and 1 Ti; N to 1 Al (×2)", "CH3CH(CH3)O*": "O to 2 Al"}, "along_the_path": {"before": {"eV_against_the_top_on_the_structures_mesh": -0.65, "parting_Al1–O12_Å": 1.88, "bonded": "Al to 3 Al and 1 Ti; O to 1 Al; N to 1 Al (×2)"}, "top": {"eV_against_the_top_on_the_structures_mesh": 0.0, "parting_Al1–O12_Å": 2.97, "bonded": "Al to 4 Al and 1 Ti; O to 1 Al; N to 1 Al (×2)"}, "after": {"eV_against_the_top_on_the_structures_mesh": -0.43, "parting_Al1–O12_Å": 3.71, "bonded": "Al to 4 Al and 1 Ti; O to 2 Al; N to 1 Al (×2)"}}, "at_the_top": {"bonds_to_the_slab_Å": {"Al1–Ti(s)": [2.59], "Al1–Al(s)": [2.72, 2.74, 2.79, 2.9], "O12–Al(s)": [1.82], "N17–Al(s)": [2.12], "N26–Al(s)": [2.13]}, "own_bonds_Å": {"C2–C6": 1.53, "C6–C8": 1.52, "C6–O12": 1.44, "Al1–N17": 1.95, "C13–N17": 1.48, "N17–C18": 1.48, "Al1–N26": 1.96, "C22–N26": 1.48, "N26–C27": 1.48}, "bader_charge_e": -1.66, "bader_charges_e": {"Al1": 1.02, "C2": 0.02, "C6": 0.52, "C8": 0.01, "O12": -1.36, "C13": 0.3, "N17": -1.5, "C18": 0.29, "C22": 0.29, "N26": -1.49, "C27": 0.3}, "work_function_eV": {"clean": 4.27, "with_it": 3.53}, "d_band_centre_of_the_bonded_atoms_when_clean_eV": 1.13, "largest_move_of_a_slab_atom_Å": 0.26, "wavenumbers_cm-1": "138i 51 80 88 89 104 113 118 132 149 153 179 191 192 225 231 238 251 259 264 275 282 293 339 361 392 397 418 438 491 497 536 820 888 890 899 904 937 1021 1023 1074 1076 1096 1099 1100 1112 1132 1135 1146 1204 1208 1307 1311 1344 1360 1381 1386 1407 1411 1414 1418 1420 1424 1429 1434 1436 1437 1442 1446 1451 1455 2865 2876 2883 2887 2890 2922 2927 2930 2935 2941 2949 2962 2981 2989 2998 3005 3023 3027 3053", "structure_Å": "Al1 0.00 0.00 1.28; C2 -4.44 0.61 3.45; H3 -3.93 1.58 3.41; H4 -4.83 0.47 4.47; H5 -5.31 0.65 2.77; C6 -3.51 -0.53 3.06; H7 -2.69 -0.58 3.81; C8 -4.27 -1.86 3.09; H9 -5.13 -1.81 2.40; H10 -3.64 -2.71 2.78; H11 -4.65 -2.06 4.10; O12 -2.91 -0.25 1.79; C13 1.25 2.01 3.00; H14 2.17 1.69 2.49; H15 1.34 3.10 3.19; H16 1.19 1.49 3.98; N17 0.06 1.73 2.17; C18 -1.14 2.19 2.89; H19 -2.04 2.00 2.29; H20 -1.07 3.28 3.10; H21 -1.25 1.67 3.86; C22 1.69 -1.84 2.74; H23 1.96 -2.91 2.88; H24 1.75 -1.34 3.72; H25 2.44 -1.40 2.06; N26 0.34 -1.72 2.16; C27 -0.62 -2.34 3.10; H28 -1.62 -2.34 2.67; H29 -0.64 -1.81 4.07; H30 -0.33 -3.39 3.29; Ti(s) 0.05 -0.06 -1.31; Al(s) -2.39 -0.94 0.18; Al(s) 0.18 2.50 0.20; Al(s) 0.07 -2.52 0.21; Al(s) 2.44 0.80 -0.08"}}, "notes": ["Whatever has over nine atoms other than H is in a wider cell than the rest. Each energy is taken against its own cell's clean slab.", "No barrier was sought between the gas and its adsorbed state."], "run_times": ["a search for a fragment's poses with the learned potential PET-MAD (142 atoms): 1,165 s on 16 vCPUs (Intel Xeon).", "a search for a step's saddles with the learned potential PET-MAD (142 atoms): 2,181 s on 16 vCPUs (AMD EPYC).", "rev-vdW-DF2 search for a saddle and its ends in our DFT code, with the learned potential PET-MAD choosing the steps (142 atoms): 1,177 s on 16 vCPUs (AMD EPYC).", "rev-vdW-DF2 relaxation of a slab in our DFT code (112 atoms): 58 s on 16 vCPUs (AMD EPYC).", "rev-vdW-DF2 single point on a slab in our DFT code, with a search for lower electronic states, 3 runs (112 to 142 atoms): 32 to 1,236 s each on 16 vCPUs (AMD EPYC, Intel Xeon).", "r²SCAN+rVV10 single point on a slab in our DFT code, with a search for lower electronic states, 2 runs (112 to 142 atoms): 96 to 615 s each on 16 vCPUs (AMD EPYC, Intel Xeon).", "optB88-vdW single point on a slab in our DFT code, with a search for lower electronic states, 2 runs (112 to 142 atoms): 53 to 56 s each on 16 vCPUs (AMD EPYC).", "RPBE single point on a slab in our DFT code, with a search for lower electronic states, 2 runs (112 to 142 atoms): 35 to 89 s each on 16 vCPUs (AMD EPYC, Intel Xeon).", "searches for saddles and their ends with a learned potential, and not DFT (142 atoms): 27 s on one shared H100.", "rev-vdW-DF2 force constants of an adsorbate by finite differences in our DFT code, 5 runs (142 atoms): 980 to 2,909 s each on 16 vCPUs (AMD EPYC, Intel Xeon)."]}